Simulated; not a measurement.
{"formula": "CrCl2", "space_group": "Pnnm", "property": "lattice thermal conductivity", "of": {"temperature_K": 600}, "method": {"name": "the phonons' Boltzmann equation with three-phonon, four-phonon and isotope scattering but none by spins, and wave-like tunnelling between branches, on forces from r²SCAN+U", "program": "The DFT code, phono3py 4.13 and FourPhonon 1.3, with our own scripts for the force constants", "known_error": "In our tests near 300 K, some in PBEsol, crystals that were too anharmonic for this method or had imaginary modes came out at 0.3 to 4 times the measured value."}, "notes": ["Wavevectors q are in the reciprocal axes of the conventional cell.", "The remaining notes are on the crystal's structure and ground state.", "In our tests on five chlorides and bromides, the gap in r²SCAN with a U was up to 1.5 eV too narrow.", "r²SCAN+U can choose the wrong magnetic order, or give one to a crystal that really has none."], "caution": "Some of these results are doubtful; see the notes after them.", "structure": {"cell": {"a": 6.046, "b": 6.71, "c": 3.472}, "sites": [["Cr", "2a", 0, 0, 0], ["Cl", "4g", 0.2765, 0.3607, 0]], "relaxed_in": "r²SCAN+U (U = 1 eV on Cr)", "starting_structure": "a measured one from the Crystallography Open Database"}, "values": {"conductivity_W_per_m_K": null}, "ground_state": {"method": "r²SCAN+U", "program": "dft", "energy_above_hull_meV_per_atom": 0, "magnetic_order": "antiferromagnetic"}, "notes_on_the_results": {"notes": ["The conductivity isn't settled, since in displacements as large as thermal motion's at 600 K the cubic forces are 31.0% of the harmonic ones, and we trust force constants of the lattice at rest only up to 30%. The fitted force constants give no imaginary phonon.", "Its phonons' widths are on average 12.7% of their frequencies, where we trust this perturbation theory only up to 8%. Without four-phonon scattering, whose calculated rates are unsure once they are so high, the mean width would be 3.7%. The solution itself came to 0.98 W/(m K), as a mean over directions. That and the figures below may be far off, and count as no values. In our tests, crystals that were too anharmonic mostly came out at 0.4 to 0.9 times their measured conductivities, but CuI at 4 times. The force constants were fitted to the forces in 76 randomly displaced supercells, with Born charges found by perturbation theory with PBEsol+U, on the crystal as relaxed in that, with a U of 2.8 eV on Cr.", "By direction, the solution came to 0.38 W/(m K) along a, 0.38 along b and 2.17 along c.", "The forces are those of the antiferromagnetic state that was calculated, at 0 K. Its spins or orbitals then have less symmetry than the crystal, so the fit averages the force constants over their domains, and misses the harmonic forces by 1.4%. Heat that the spins carry is left out, and so is their scattering of phonons. That scattering would lower the lattice's part, above all where the spins are disordered. In our test at 300 K, MnF₂, MnO and MnTe, and NiO and Fe₂O₃ with a U, came out at 0.7 to 1.4 times their measured conductivities, but Cr₂O₃ at 3.4 times.", "The heat capacity is 1.73 MJ/(m³ K). In displacements as large as classical thermal motion's, the cubic forces are 31% of the harmonic ones. The strongest bonds set that figure, which says little of a loosely held atom. Over all the modes, most of which carry little heat, the phonons' widths are on average 12.7% of their frequencies, and would be 3.7% without four-phonon scattering. Four-phonon collisions make 45% of the scattering of those that carry the heat.", "Half of the heat is carried by phonons below 66 cm⁻¹, and nine tenths below 154, in a spectrum that reaches 356 and whose widest gap runs from 174 to 205. Half is carried by free paths of over 2.4 nm, in modes that hold 3.8% of the heat capacity. Half is carried by phonons that are faster than 2.3 km/s, and half by those that live longer than 0.93 ps. These medians follow whichever modes still carry the heat, so more scattering can raise them. Those figures are of the mean over directions. In the worst one, half of the heat is carried by modes that hold 0.47% of the heat capacity, and the carriers' velocities have a median component that way of 1.3 km/s, and their lifetimes a median of 2.6 ps. In the best, those are 3.6%, 2.6 km/s and 0.76 ps.", "By frequency, in steps of 25 cm⁻¹ from zero, the shares of the heat are 12, 30, 11, 15, 13, 7, 3, 0, 2 and 1%, with 5% above 250. By branch, counted from the lowest at each wavevector, the first 6 carry 16, 12, 20, 5, 3 and 6%, and the other 12 together 38%.", "These are the 8 modes with the largest shares of the heat on this mesh of 1,881 wavevectors, each with its number of equivalent wavevectors, its frequency, speed and lifetime, and their joint share: branch 3 at q = (0, 0, 1/19), ×2, 28 cm⁻¹, 5.5 km/s, 15 ps, 3.3%; branch 3 at q = (1/11, 0, 1/19), ×4, 30 cm⁻¹, 5.2 km/s, 9.0 ps, 3.0%; branch 3 at q = (0, 1/9, 1/19), ×4, 32 cm⁻¹, 5.0 km/s, 6.9 ps, 2.3%; branch 3 at q = (1/11, 1/9, 1/19), ×8, 34 cm⁻¹, 4.5 km/s, 4.3 ps, 2.0%; branch 1 at q = (1/11, 0, 0), ×2, 8 cm⁻¹, 1.6 km/s, 59 ps, 1.1%; branch 1 at q = (0, 1/9, 0), ×2, 10 cm⁻¹, 1.8 km/s, 33 ps, 0.9%; branch 2 at q = (0, 0, 1/19), ×2, 10 cm⁻¹, 2.0 km/s, 25 ps, 0.7%; branch 1 at q = (1/11, 1/9, 1/19), ×8, 14 cm⁻¹, 1.6 km/s, 11 ps, 0.7%. The modes nearest Γ also stand for the longer waves that the mesh misses, so their shares, and those of the lowest frequencies, depend on the mesh. The four-phonon rates are sampled at random, so the lifetime and share of a mode that is scattered mostly that way can be far off.", "It would be 142% higher without four-phonon scattering, the same with one isotope of each element, and 2% lower by relaxation times, which treat every collision as resisting the flow. The rise without four-phonon scattering is more than those collisions' share suggests, partly since it rests on modes with little other scattering, which are sampled coarsely. Tunnelling between modes gives 19% of it, or 0.19 W/(m K), which is left out of the shares of the heat above. Our own correction for the longest sound waves, which phono3py's mesh samples poorly, gives 6% of the conductivity. In grains of 100 nm, whose walls scatter every phonon, it is 0.91 W/(m K), or 93% as much. That includes 0.19 W/(m K) of tunnelling, which was calculated again with the walls' scattering added to the modes' widths. Of the heat in those grains, tunnelling aside, half is carried below 76 cm⁻¹ and nine tenths below 162, and the lowest three branches carry 44%. With tunnelling, the conductivity within such a grain is 0.35 W/(m K) along a, 0.35 along b and 2.02 along c. Tunnelling isn't calculated again for the mean values without four-phonon scattering and with one isotope of each element, but is held at 0.19 W/(m K).", "By the fitted force constants, the lowest optical mode at Γ is 57 cm⁻¹, with 100% of its kinetic energy on Cl; and the lowest mode of the waves that double the cell, at q = (1/2, 1/2, 0), is 42 cm⁻¹, moving the atoms mostly along c, with 55% of its kinetic energy on Cl and 45% on Cr. A mode can be low because its atoms are heavy, so these shares needn't show which atom is held most loosely.", "At 600 K its phonons are strongly damped. Heat then also shifts their frequencies, which is left out, and can change the value by a third or more.", "A separate calculation of its harmonic spectrum, by frozen waves, found no imaginary mode at its own wavevectors.", "The remaining notes are on the crystal's structure and ground state.", "The lowest calculated mixture of competing phases rests on the fitted energy of Cr, with which that metal's compounds are usually off by 0.1 eV for each of its atoms, and seldom by over 0.3. Alloys and other metal-rich compounds of Cr are left out in r²SCAN+U, and one of them might lower the mixture.", "In its magnetic order, a distortion strains the crystal by up to 0.6%, which is averaged out in the structure that is given."]}, "run_times": {"this_property": ["Drawing of randomly displaced supercells: 1 s on 4 vCPUs (AMD EPYC).", "r²SCAN+U single point, 80 runs (spin-polarised): from 15 s (36 atoms, 2×2×2 k-mesh) to 80 s (60 atoms, 12 k-points) on 16 vCPUs, summing to 44 min.", "PBEsol+U single point, 4 runs (12 atoms, spin-polarised): from 6 s (3×3×3 k-mesh, light settings) to 9 s (36 k-points) on 4 vCPUs (AMD EPYC), summing to 29 s.", "PBEsol+U search for the lowest filling of the orbitals, 2 runs (12 atoms, 12 k-points, spin-polarised, light settings): 4 s each on 4 vCPUs (AMD EPYC).", "PBEsol+U relaxation, 2 runs (12 atoms, spin-polarised): 8 s (150 k-points, 2 steps) and 10 s (36 k-points, 7 steps) on 16 vCPUs (AMD EPYC).", "PBEsol+U single point with band energies, 3 runs (12 atoms, 150 k-points, spin-polarised): from 10 s (bands at 15 k-points) to 16 s (bands at 89 k-points) on 16 vCPUs (AMD EPYC), summing to 38 s.", "PBEsol+U DFPT permittivity and Born charges with their ground state (12 atoms, 60 k-points, further k-points of its own for the field's response, spin-polarised): 24 s on 16 vCPUs (AMD EPYC).", "phono3py and FourPhonon, phonon Boltzmann transport with three-phonon scattering and randomly sampled four-phonon processes, after a fit of force constants to given forces (6 atoms, 1,881 three-phonon q-points): 3.8 min on 16 vCPUs (AMD EPYC).", "Together these used 13 vCPU-hours."]}}